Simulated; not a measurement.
{"formula": "Ti6AlSb", "space_group": "Amm2", "property": "orbital make-up of the electronic states", "method": {"name": "r²SCAN, with Löwdin's projections of the states", "program": "our DFT code", "known_error": "In our tests on 61 crystals, our DFT code and VASP agreed within 0.05 eV on a centre and 1 point on a share nine times in ten, but another choice of orbitals often changes a share by 10 to 60% of itself, and typically moves a centre by 0.1 eV, or by 0.3 for an early metal's d and 0.7 for a metal's p."}, "notes": ["Our DFT code projects the states on free atoms' orbitals, made orthogonal by Löwdin's method, and our own script averages over energy, so counts and shares are approximate.", "A shell's centre is the mean energy of the middle 80% of its filled states, over all its element's atoms, and its marks are the means around their 10% and 90% points. Its count includes its share of the bonds, so a formally empty shell has one too.", "Energies are from the Fermi level, and states are counted down to −17 eV. A shell may have gaps between its marks, so its centre is a mean and needn't be a level. Weight in a distant band can pull a mark far out, and the centre too.", "Densities of states are of both spins, and are converged to about 5%, except beside narrow peaks and in dips. Those at the Fermi level are averaged over about 0.1 eV, so beside a steep edge they take in its tail.", "The rest of the states lies in shells that aren't named, such as most elements' outer s, or in no orbital, as between the atoms. Most metals' empty p shells aren't projected on, so their neighbours' counts and shares take in part of that weight.", "These states are calculated without spin–orbit coupling, which would split Sb 5p.", "The remaining notes are on the crystal's structure and ground state.", "r²SCAN can give a metal moments that are too large, or that the real one lacks, and can choose the wrong order."], "values": {"filled_shells": {"Ti 3d": {"electrons_per_atom": 3.0, "centre_eV": -1.29, "lower_mark_eV": -3.5, "upper_mark_eV": -0.3}, "Al 3p": {"electrons_per_atom": 2.7, "centre_eV": -2.29, "lower_mark_eV": -4.7, "upper_mark_eV": -0.7}, "Sb 5s": {"electrons_per_atom": 1.5, "centre_eV": -10.81, "lower_mark_eV": -11.1, "upper_mark_eV": -7.9}, "Sb 5p": {"electrons_per_atom": 3.8, "centre_eV": -4.17, "lower_mark_eV": -5.6, "upper_mark_eV": -2.0}}, "states_at_the_fermi_level_per_eV_per_atom": 0.49, "mean_states_per_eV_per_atom_in_ranges_from_the_fermi_level": {"−1.5 to 0 eV": 1.04, "−0.3 to 0 eV": 0.79, "0 to 0.3 eV": 0.83, "0 to 1.5 eV": 1.02}, "shares_at_the_fermi_level_percent": {"Ti 3d": 89, "Al 3p": 3, "Sb 5p": 1, "the rest": 6}, "states_at_the_fermi_level_per_eV_per_atom_of_its_element": {"Ti 3d": 0.59, "Al 3p": 0.13, "Sb 5s": 0.003, "Sb 5p": 0.053}}, "structure": {"cell": {"a": 4.663, "b": 6.086, "c": 9.743}, "sites": [["Ti", "2a", 0, 0, 0], ["Ti", "2b", 0.5, 0, 0.2835], ["Ti", "4d", 0, 0.2586, 0.2339], ["Ti", "4e", 0.5, 0.2334, 0.5468], ["Al", "2a", 0, 0, 0.4729], ["Sb", "2b", 0.5, 0, 0.808]], "relaxed_in": "r²SCAN", "starting_structure": "a calculated one from the Alexandria database"}, "ground_state": {"method": "r²SCAN", "program": "our DFT code", "energy_above_hull_meV_per_atom": 15, "magnetic_order": "antiferromagnetic"}, "notes_on_the_results": {"notes": ["Within 1.5 eV of the Fermi level the density of states, per eV and atom and averaged over about 0.1 eV, is highest (1.54) at −0.75 eV. It stays above half of that from −1.13 to −0.12 eV. Within 1.5 eV of the Fermi level it is lowest (0.49) at the Fermi level."]}, "run_times": {"this_property": ["Our DFT code, r²SCAN single point with density of states (16 atoms, 192 k-points, 1,078-point k-mesh for the density of states, spin-polarised): 4.6 min on 16 vCPUs (AMD EPYC)."]}}